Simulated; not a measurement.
{"capacitor": "A film of polar (Pca2₁) Hf₀.₅Zr₀.₅O₂ (111), 6 cation planes thick, at the polar bulk's lattice, between Ru(0001) electrodes, with 1/2 H added for each outermost cation at the top face", "model": "It's a periodic stack at 0 K, which starts as one domain with abrupt, coherent interfaces, though the search may move their outermost anions. One slab of the electrode joins the film's top to the next image's bottom, which shorts the capacitor. The cell's area is 45.3 Å², each plane has 4 of the film's cations, and the electrodes are strained onto it. The alloy is one ordered arrangement, with the same composition in every layer, so its gap can differ from a random alloy's. Unless a change is named, the film starts stoichiometric, with each face ending in a whole plane of O, one for each outermost cation. Its polar axis is at about 55° to its normal. Polarisation is counted from the cubic fluorite's, with every O kept between its two planes of cations.", "method": "Plane-wave PAW DFT in VASP 6.6.1 at 520 eV, with 4 irreducible k-points, Gaussian smearing of 0.15 eV and no spin. For each face the learned potential PET-MAD proposed structures, from a basin-hopping search of the registry and the outermost atoms' places, at one orientation of the electrode. Where it found several low ones, they were ranked by three DFT steps each, in a film of 4 cation planes whose middle was held as in the bulk. The whole stack's atoms and its third cell vector were then relaxed in r²SCAN+rVV10, with PET-MAD proposing the steps. Every other method is a single point on that structure. A barrier is the distance from the Fermi level to the film's band edge, extrapolated to its outermost cations along the straight line of the electrostatic potential at its middle's atoms, whose slope is the field. In a polar (001) fluorite that line is fitted with a tail from each face, which falls to 31% a plane, so its field is the one that the middle would have without the faces' distortions. r²SCAN+rVV10's edges are those of a crystal that repeats the film's middle, on a Γ-centred mesh and without spin–orbit coupling. Each other method's edges are those, moved by its difference from r²SCAN+rVV10 in the bulk. r²SCAN+rVV10, PBEsol, LDA and RPBE, whose gaps are too small, are each self-consistent in the whole stack, as is TASK, whose gap is wider. The values with HSE06's edges keep r²SCAN+rVV10's potential and Fermi level in the stack. The polarisation is the Berry phase of the crystal that repeats the middle, and the displacement field adds the electrons' response to the film's field, by PBEsol's optical permittivity. A layer's offset is null where it lacks a fifth or more of the bulk's anions. A contact is a pair within 1.2 times the sum of its covalent radii, and isn't a bond where anions lie between two metals.", "known_errors": "These ideal interfaces miss our marks against measured ones, which are rough, oxidised and full of defects. Our 52 barriers with HSE06's edges are a mean of 0.6 eV (28%) off, counting three that we couldn't calculate as wholly wrong, and their changes between electrodes 0.47 eV (94%), with 71% of signs right. In GaN the Fermi level always came out too near the valence band, by up to 1.2 eV. In our own tests, HSE06 in the whole stack differed from its edges alone by a mean of 0.15 eV, and by up to 0.7 (25%). An electrode twice as thick moved two stacks' barriers by up to 0.07 eV (3%), and Quantum ESPRESSO matched VASP's PBEsol barriers to a mean of 0.01 eV (under 1%). The barriers' changes on switching also miss our mark. Eight are a mean of 0.7 eV (130%) from measured ones, which is worse than guessing no change. SrRuO₃'s screening length on BaTiO₃ is 2.1 and 3.4 times two measured ones. An electrode twice as thick moved two stacks' changes by 0.05 eV (14 and 10%). The four built-in voltages that we checked against measurements were a mean of 1.3 V (about 190%) off, and two had the wrong sign. These energies have no measured values to be checked against. Faces of nearly the same energy can have very different barriers, and the search can miss a lower one. Between HfO₂, Hf₀.₅Zr₀.₅O₂ and ZrO₂ on one electrode, beyond the usual shift between those films, 30% of the barriers differed by over 0.25 eV (14% of their mean), and the worst by 2.5 eV, which can reverse the change on switching. So such a difference may come from the face that was found, and not from the film or electrode.", "numerical_checks": {"polarised_upwards": "The relaxation took 5 DFT points, and left a largest force of 0.014 eV/Å. A single point with spin ended with no moment over 0.05 µB. A finer k-mesh moves PBEsol's barriers by up to 0.003 eV (0.1% of its gap), and the voltage across the film from 0.081 to 0.080 V (by 1%).", "polarised_downwards": "The relaxation took 5 DFT points, and left a largest force of 0.025 eV/Å. A single point with spin ended with no moment over 0.05 µB. A finer k-mesh moves PBEsol's barriers by up to 0.004 eV (0.1% of its gap), and the voltage across the film from -0.137 to -0.137 V (by 0%)."}, "the_film's_bulk": {"lattice": "stress-free", "atoms_in_its_cell": 12, "that_cell's_r²SCAN+rVV10_edges_A": [5.245, 5.035, 5.057], "angles_deg": [90.0, 90.0, 90.0], "gaps_eV": {"r²SCAN+rVV10": 4.59, "PBEsol": 4.03, "LDA": 3.97, "RPBE": 4.14, "TASK": 5.33, "HSE06": 5.75}, "the_polar_phase's_r²SCAN+rVV10_polarisation_across_the_film_uC_per_cm2": 31.9, "its_PBEsol_optical_permittivity": 5.31}, "the_electrodes": {"crystal": "hcp Ru", "face": "Ru(0001)", "r²SCAN+rVV10_bulk_a_b_c_A": [2.699, 2.699, 4.255], "principal_strains_to_fit_the_film_percent": [2.6, -0.1], "atomic_planes": 6, "atoms_in_its_first_plane": {"Ru": 7}}, "on_switching": {"about": "Each polarity has its own lowest interfaces, so these include any change in their bonding or registry, which a real electrode may not follow. The effective screening length is ε₀ times the barrier's change over the displacement field's, and is negative where that bonding outweighs the imperfect screening.", "the_bottom_electrode": {"electron_barrier_with_the_polarisation_pointing_away_less_towards_it_eV": {"r²SCAN+rVV10": -0.19, "PBEsol": -0.17, "LDA": -0.17, "RPBE": -0.17, "TASK": -0.2, "the_methods_agree_in_sign": "yes", "PBEsol_on_a_finer_k-mesh": -0.16}, "r²SCAN+rVV10_effective_screening_length_A": -0.025}, "the_top_electrode": {"electron_barrier_with_the_polarisation_pointing_away_less_towards_it_eV": {"r²SCAN+rVV10": -0.04, "PBEsol": -0.05, "LDA": -0.05, "RPBE": -0.04, "TASK": -0.01, "the_methods_agree_in_sign": "too close to tell", "PBEsol_on_a_finer_k-mesh": -0.05}, "r²SCAN+rVV10_effective_screening_length_A": -0.005}, "built-in_voltage_as_the_top's_electron_barrier_less_the_bottom's_interpolated_to_no_displacement_field_V": {"r²SCAN+rVV10": -0.02, "PBEsol": -0.03, "LDA": -0.04, "RPBE": -0.02, "TASK": 0.0, "the_methods_agree_in_sign": "too close to tell"}, "mean_of_the_two_electron_barriers_upwards_less_downwards_eV": {"r²SCAN+rVV10": -0.08, "PBEsol": -0.06, "LDA": -0.06, "RPBE": -0.07, "TASK": -0.1, "the_methods_agree_in_sign": "yes"}, "energy_polarised_upwards_less_downwards_J_per_m2": {"r²SCAN+rVV10": -0.21, "PBEsol": -0.2, "LDA": -0.21, "RPBE": -0.18, "the_methods_agree_in_sign": "yes", "PBEsol_on_a_finer_k-mesh": -0.2}, "r²SCAN+rVV10_voltage_on_the_top_electrode_that_would_make_both_equally_stable_to_first_order_V": 0.31}, "what_the_change_does": {"about": "These are against the same capacitor with no change. The changed face was searched afresh, so they include any change in its reconstruction or registry, which can outweigh a small change's own effect. The H comes from H₂ at 0 K, with no zero-point energy or correction of the molecule's binding.", "without_the_change": "It stays polar, with 109% of the bulk's polarisation across its middle.", "polarised_upwards": {"outcome": "It stays polar, with 107% of the bulk's polarisation across its middle.", "shift_of_the_top's_electron_barrier_eV": {"r²SCAN+rVV10": -0.09, "PBEsol": -0.1, "LDA": -0.09, "RPBE": -0.08, "TASK": -0.09, "the_methods_agree_in_sign": "yes"}, "energy_of_the_change_eV_for_each_atom_added": {"r²SCAN+rVV10": -0.61, "PBEsol": -0.61, "LDA": -0.75, "RPBE": -0.33, "the_methods_agree_in_sign": "yes", "PBEsol_on_a_finer_k-mesh": -0.59}}, "polarised_downwards": {"outcome": "It stays polar, with 106% of the bulk's polarisation across its middle.", "shift_of_the_top's_electron_barrier_eV": {"r²SCAN+rVV10": 0.08, "PBEsol": 0.04, "LDA": 0.03, "RPBE": 0.06, "TASK": 0.12, "the_methods_agree_in_sign": "too close to tell"}, "energy_of_the_change_eV_for_each_atom_added": {"r²SCAN+rVV10": -0.31, "PBEsol": -0.33, "LDA": -0.45, "RPBE": -0.08, "the_methods_agree_in_sign": "yes", "PBEsol_on_a_finer_k-mesh": -0.31}}}, "polarised_upwards": {"outcome": "It stays polar, with 107% of the bulk's polarisation across its middle.", "between_the_outermost_cation_planes_A": 14.73, "barriers_at_the_bottom_and_top_eV": {"HSE06's edges on r²SCAN+rVV10's line-up": {"for_electrons": [2.26, 2.35], "for_holes": [3.5, 3.41]}, "r²SCAN+rVV10": {"for_electrons": [1.83, 1.93], "for_holes": [2.77, 2.67]}, "PBEsol": {"for_electrons": [1.57, 1.65], "for_holes": [2.47, 2.39]}, "LDA": {"for_electrons": [1.51, 1.59], "for_holes": [2.47, 2.39]}, "RPBE": {"for_electrons": [1.64, 1.73], "for_holes": [2.51, 2.42]}, "TASK": {"for_electrons": [2.2, 2.31], "for_holes": [3.13, 3.02]}, "PBEsol_on_a_finer_k-mesh": {"for_electrons": [1.57, 1.65], "for_holes": [2.46, 2.38]}}, "upward_field_in_the_film_MV_per_cm": {"r²SCAN+rVV10": 0.6, "PBEsol": 0.5, "LDA": 0.5, "RPBE": 0.6, "TASK": 0.7}, "r²SCAN+rVV10_in_the_middle": {"upward_polarisation_of_its_structure_at_no_field_uC_per_cm2": 34.3, "upward_displacement_field_uC_per_cm2": 34.6, "strain_across_the_film_percent": -0.1}, "r²SCAN+rVV10_cation_planes_from_the_bottom": {"height_A": [0.0, 2.96, 5.91, 8.86, 11.81, 14.73], "cations'_offset_above_their_layer's_anions_A": [0.16, 0.19, 0.18, 0.18, 0.18, 0.22], "that_offset_in_the_bulk_A": [0.17, 0.17, 0.17, 0.17, 0.17, 0.17], "states_at_the_Fermi_level_per_eV_and_cation": [0.089, 0.0052, 0.00026, 0.00019, 0.0046, 0.075], "nearest_phase_of_each_layer": ["polar upwards", "polar upwards", "polar upwards", "polar upwards", "polar upwards", "polar upwards, but distorted"], "cations'_mean_Bader_charge_e": [2.57, 2.67, 2.67, 2.67, 2.67, 2.55]}, "r²SCAN+rVV10_interfaces": {"bottom": {"outermost_cations_to_the_electrode's_first_plane_A": 2.89, "that_plane's_buckling_A": 0.15, "outermost_non-metals'_heights_beyond_those_cations_A": {"O": [0.73, 0.78, 0.83, 0.98]}, "contacts_from_the_film_to_the_electrode": [{"pair": "O–Ru", "per_nm2": 11.0, "shortest_and_mean_A": [1.98, 2.18]}, {"pair": "Zr–Ru", "per_nm2": 17.7, "shortest_and_mean_A": [2.95, 3.44]}, {"pair": "Hf–Ru", "per_nm2": 15.5, "shortest_and_mean_A": [3.0, 3.43]}], "Bader_charge_of_the_electrode's_nearer_half_e_per_nm2": 1.34, "outermost_non-metals'_mean_Bader_charges_e": {"O": -1.24}, "search": "Of 192 structures relaxed on PET-MAD, no other was distinct and low enough to try in DFT."}, "top": {"outermost_cations_to_the_electrode's_first_plane_A": 2.91, "that_plane's_buckling_A": 0.13, "outermost_non-metals'_heights_beyond_those_cations_A": {"H": [1.3, 1.35], "O": [-0.38, 0.72, 0.8, 0.85]}, "contacts_from_the_film_to_the_electrode": [{"pair": "H–Ru", "per_nm2": 4.4, "shortest_and_mean_A": [1.66, 1.66]}, {"pair": "O–Ru", "per_nm2": 6.6, "shortest_and_mean_A": [2.06, 2.12]}, {"pair": "Zr–Ru", "per_nm2": 15.5, "shortest_and_mean_A": [2.99, 3.41]}, {"pair": "Hf–Ru", "per_nm2": 13.3, "shortest_and_mean_A": [3.04, 3.41]}], "Bader_charge_of_the_electrode's_nearer_half_e_per_nm2": 0.66, "outermost_non-metals'_mean_Bader_charges_e": {"H": -0.4, "O": -1.27}, "search": "PET-MAD relaxed 192 structures, and DFT tried 4. In J/m² over the chosen one they had 0.00, 0.02, 0.06, 0.02 in r²SCAN+rVV10, roughly, and 0.00, 0.02, 0.07, 0.08 on PET-MAD."}}, "r²SCAN+rVV10_structure": {"formula": "O48Hf12Zr12H2Ru42", "cell_A": [[-3.486, 6.227, 0.0], [-7.27, 0.0, 0.0], [-2.928, 2.348, 30.95]], "only_these_atoms_are_printed": "those from 0.7 Å inside the outermost cations' planes to 3.7 Å outside", "atoms_x_y_z_A": "Ru -5.79 2.95 -2.95; Ru -7.83 4.70 -2.94; Ru -3.78 1.15 -2.92; Ru -6.30 0.38 -2.90; Ru -1.16 2.00 -2.88; Ru -3.26 3.83 -2.83; Ru -5.31 5.59 -2.80; O -7.82 4.45 -0.98; O -1.08 1.62 -0.83; O -5.65 1.06 -0.78; O -3.29 4.18 -0.73; O -5.46 5.33 -0.43; Hf -3.53 6.18 -0.10; Zr -5.20 3.17 -0.07; Zr -7.34 6.20 -0.03; Hf -8.95 3.22 0.20; O -3.52 2.00 0.53; O -5.00 5.50 14.20; O -8.63 3.58 14.35; Hf -6.70 4.23 14.52; Zr -3.22 4.28 14.78; Zr -1.05 1.30 14.78; Hf -4.85 1.38 14.84; O -6.48 0.17 15.45; O -2.92 1.73 15.53; O -5.07 3.39 15.58; H -7.37 5.41 16.03; H -7.43 2.65 16.08; Ru -5.86 0.48 17.57; Ru -3.06 1.49 17.60; Ru -5.14 3.29 17.64; Ru -7.22 5.05 17.66; Ru -7.79 2.38 17.68; Ru -4.57 5.92 17.68; Ru -2.56 4.14 17.70"}}, "polarised_downwards": {"outcome": "It stays polar, with 106% of the bulk's polarisation across its middle.", "between_the_outermost_cation_planes_A": 14.74, "barriers_at_the_bottom_and_top_eV": {"HSE06's edges on r²SCAN+rVV10's line-up": {"for_electrons": [2.45, 2.32], "for_holes": [3.28, 3.42]}, "r²SCAN+rVV10": {"for_electrons": [2.03, 1.89], "for_holes": [2.55, 2.68]}, "PBEsol": {"for_electrons": [1.74, 1.6], "for_holes": [2.27, 2.41]}, "LDA": {"for_electrons": [1.68, 1.54], "for_holes": [2.27, 2.42]}, "RPBE": {"for_electrons": [1.81, 1.69], "for_holes": [2.31, 2.43]}, "TASK": {"for_electrons": [2.41, 2.3], "for_holes": [2.9, 3.0]}, "PBEsol_on_a_finer_k-mesh": {"for_electrons": [1.73, 1.6], "for_holes": [2.27, 2.41]}}, "upward_field_in_the_film_MV_per_cm": {"r²SCAN+rVV10": -0.9, "PBEsol": -0.9, "LDA": -1.0, "RPBE": -0.8, "TASK": -0.7}, "r²SCAN+rVV10_in_the_middle": {"upward_polarisation_of_its_structure_at_no_field_uC_per_cm2": -34.0, "upward_displacement_field_uC_per_cm2": -34.4, "strain_across_the_film_percent": 0.1}, "r²SCAN+rVV10_cation_planes_from_the_bottom": {"height_A": [0.0, 2.93, 5.88, 8.83, 11.78, 14.74], "cations'_offset_above_their_layer's_anions_A": [-0.22, -0.17, -0.18, -0.18, -0.19, -0.18], "that_offset_in_the_bulk_A": [-0.17, -0.17, -0.17, -0.17, -0.17, -0.17], "states_at_the_Fermi_level_per_eV_and_cation": [0.12, 0.006, 0.00031, 6.8e-05, 0.00095, 0.017], "nearest_phase_of_each_layer": ["polar downwards, but distorted", "polar downwards", "polar downwards", "polar downwards", "polar downwards", "polar downwards"], "cations'_mean_Bader_charge_e": [2.52, 2.67, 2.67, 2.67, 2.67, 2.6]}, "r²SCAN+rVV10_interfaces": {"bottom": {"outermost_cations_to_the_electrode's_first_plane_A": 2.8, "that_plane's_buckling_A": 0.16, "outermost_non-metals'_heights_beyond_those_cations_A": {"O": [-0.3, 0.65, 0.75, 0.8]}, "contacts_from_the_film_to_the_electrode": [{"pair": "O–Ru", "per_nm2": 6.6, "shortest_and_mean_A": [2.04, 2.09]}, {"pair": "Zr–Ru", "per_nm2": 17.7, "shortest_and_mean_A": [2.95, 3.4]}, {"pair": "Hf–Ru", "per_nm2": 13.3, "shortest_and_mean_A": [3.01, 3.3]}], "Bader_charge_of_the_electrode's_nearer_half_e_per_nm2": -0.75, "outermost_non-metals'_mean_Bader_charges_e": {"O": -1.27}, "search": "PET-MAD relaxed 192 structures, and DFT tried 4. In J/m² over the chosen one they had 0.00, 0.05, 0.06, 0.30 in r²SCAN+rVV10, roughly, and 0.00, 0.02, 0.09, 0.31 on PET-MAD."}, "top": {"outermost_cations_to_the_electrode's_first_plane_A": 3.03, "that_plane's_buckling_A": 0.15, "outermost_non-metals'_heights_beyond_those_cations_A": {"H": [1.53, 1.62], "O": [0.7, 0.81, 0.91, 1.09]}, "contacts_from_the_film_to_the_electrode": [{"pair": "H–Ru", "per_nm2": 4.4, "shortest_and_mean_A": [1.62, 1.62]}, {"pair": "O–Ru", "per_nm2": 8.8, "shortest_and_mean_A": [1.99, 2.19]}, {"pair": "Hf–Ru", "per_nm2": 15.5, "shortest_and_mean_A": [3.08, 3.49]}, {"pair": "Zr–Ru", "per_nm2": 11.0, "shortest_and_mean_A": [3.17, 3.45]}], "Bader_charge_of_the_electrode's_nearer_half_e_per_nm2": 2.35, "outermost_non-metals'_mean_Bader_charges_e": {"H": -0.3, "O": -1.24}, "search": "PET-MAD relaxed 192 structures, and DFT tried 4. In J/m² over the chosen one they had 0.06, 0.00, 0.02, 0.12 in r²SCAN+rVV10, roughly, and -0.02, 0.00, 0.00, 0.01 on PET-MAD."}}, "r²SCAN+rVV10_structure": {"formula": "O48Hf12Zr12H2Ru42", "cell_A": [[-3.486, 6.227, 0.0], [-7.27, 0.0, 0.0], [3.604, -0.437, 30.983]], "only_these_atoms_are_printed": "those from 0.7 Å inside the outermost cations' planes to 3.7 Å outside", "atoms_x_y_z_A": "Ru -8.16 2.18 -2.87; Ru -6.08 0.41 -2.84; Ru -5.50 3.02 -2.82; Ru -2.87 3.92 -2.82; Ru -3.44 1.31 -2.79; Ru -7.62 4.86 -2.77; Ru -4.82 5.83 -2.72; O -5.72 2.84 -0.80; O -7.80 4.54 -0.75; O -4.24 6.10 -0.65; Hf -5.88 4.86 -0.08; Zr -9.70 4.93 -0.06; Zr -7.53 1.96 0.00; Hf -4.04 1.96 0.14; O -2.14 2.70 0.30; O -5.74 0.73 0.56; O -7.30 4.24 14.16; Hf -1.82 3.00 14.59; Zr -3.39 0.04 14.74; Zr -5.61 3.10 14.76; Hf -7.20 0.06 14.88; O -5.27 0.92 15.18; O -5.10 5.19 15.43; O -7.44 2.09 15.55; O -9.72 4.59 15.65; O -2.78 1.64 15.83; H -7.48 5.00 16.27; H -4.39 3.03 16.36; Ru -5.53 0.60 17.71; Ru -7.57 2.37 17.71; Ru -2.39 4.21 17.73; Ru -4.50 5.83 17.73; Ru -2.94 1.50 17.81; Ru -7.04 5.04 17.83; Ru -4.96 3.24 17.86"}}, "run_times": ["r²SCAN+rVV10 relaxation of the film's bulk crystal in VASP (12 atoms): 830 s on 32 vCPUs (AMD EPYC).", "r²SCAN+rVV10, PBEsol, LDA, RPBE, TASK band edges of the film's bulk crystal in VASP (12 atoms): 117 s on 32 vCPUs (AMD EPYC).", "HSE06 band edges of the film's bulk crystal in VASP (12 atoms): 3,415 s on 32 vCPUs (AMD EPYC).", "r²SCAN+rVV10 Berry phases and PBEsol optical permittivity of the film's bulk crystal in VASP (12 atoms): 938 s on 32 vCPUs (AMD EPYC).", "r²SCAN+rVV10 relaxation of an electrode's bulk crystal in VASP (2 atoms): 217 s on 16 vCPUs (AMD EPYC).", "r²SCAN+rVV10 relaxation and single points of a molecule in VASP (2 atoms): 117 s on 16 vCPUs (AMD EPYC).", "search for an interface's structure with the learned potential PET-MAD, 4 runs (78 to 80 atoms): 348 to 554 s each on 32 vCPUs (AMD EPYC).", "first relaxation of a capacitor with the learned potential PET-MAD, 15 runs (90 to 116 atoms): 11 to 27 s each on 8 vCPUs (AMD EPYC, Intel Xeon).", "r²SCAN+rVV10 relaxation of a capacitor in VASP, with steps from PET-MAD, 15 runs (90 to 116 atoms): 972 to 3,996 s each on 32 vCPUs (AMD EPYC, Intel Xeon).", "r²SCAN+rVV10 single point of a capacitor in VASP, with Bader charges by critic2, 3 runs (114 to 116 atoms): 701 to 1,295 s each on 32 vCPUs (AMD EPYC, Intel Xeon).", "PBEsol, LDA, RPBE single points of a capacitor in VASP, 3 runs (114 to 116 atoms): 815 to 1,759 s each on 32 vCPUs (AMD EPYC).", "PBEsol single point of a capacitor in VASP, 3 runs (114 to 116 atoms): 1,097 to 1,480 s each on 32 vCPUs (AMD EPYC, Intel Xeon).", "r²SCAN+rVV10 single point of a capacitor with spin in VASP, 3 runs (114 to 116 atoms): 1,632 to 2,789 s each on 32 vCPUs (AMD EPYC, Intel Xeon).", "TASK single point of a capacitor in VASP, 3 runs (114 to 116 atoms): 727 to 937 s each on 32 vCPUs (AMD EPYC, Intel Xeon).", "r²SCAN+rVV10 band edges and Berry phase of a crystal that repeats the film's middle in VASP, 3 runs (12 atoms): 73 to 161 s each on 32 vCPUs (AMD EPYC)."]}